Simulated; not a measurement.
{"formula": "SrLa2B18", "space_group": "P4/mmm", "property": "relaxed structure and formation energy", "method": {"name": "r²SCAN", "program": "dft", "known_error": "On alloys and other crystals with few anions or none in our tests, it missed measured formation enthalpies by 0.05 eV per atom and volumes by 1.5% on average. Its competing phases and elements may have used any of our builds. Put on one zero, their energies agreed within 0.13 meV per atom in nine of ten, but about one magnetic run in fifty ended in another state."}, "notes": ["A learned potential took the relaxation's first steps, and DFT finished it. No distortion of lower symmetry was looked for, except any that an order of spins or orbitals brings, so the crystal may be unstable against one.", "The hull is built from a list of measured and predicted phases of these elements, in the same method. Most of those were relaxed by a learned potential and then loosely by DFT, which in a few left the potential's cell as it was.", "The states at the Fermi level are averaged over about 0.1 eV.", "A label such as B1 counts that element's sites, in the structure's order.", "Our list of phases has no other structure of this formula, so none was compared."], "values": {"formation_energy_eV_per_atom": -0.597, "energy_above_hull_meV_per_atom": 0, "cohesive_energy_eV_per_atom": 6.36, "band_gap_eV": 0.0, "states_at_fermi_level_per_eV_per_atom": 0.09, "unenhanced_sommerfeld_coefficient_mJ_per_K2_per_mol_of_atoms": 0.22, "density_g_per_cm3": 4.3, "volume_Å3_per_atom": 10.3, "magnetic_order": "none", "dimensions_of_bonding": 3, "is_polar": false, "nearest_neighbours_Å": {"B–B": 1.67, "La–B": 3.04, "Sr–B": 3.06}, "neighbours": {"Sr": "24 B (8 at 3.06 and 16 at 3.07 Å)", "La": "24 B at 3.04 to 3.07 Å", "B1": "5 B (1 at 1.69 and 4 at 1.76 Å) and 4 Sr at 3.06 Å", "B2, B3 and B4": "5 B at 1.67 to 1.76 Å and 4 La at 3.04 to 3.06 Å", "B5": "5 B (1 at 1.68 and 4 at 1.76 Å), 2 Sr at 3.07 Å and 2 La at 3.07 Å"}, "lowest_mixture_of_other_formulas": [{"formula": "SrLaB12", "space_group": "P4/mmm", "share_of_atoms": 0.667, "formation_energy_eV_per_atom": -0.581, "structure_is_from": "the Materials Project"}, {"formula": "LaB6", "space_group": "Pm-3m", "share_of_atoms": 0.333, "formation_energy_eV_per_atom": -0.628, "structure_is_from": "the Materials Project"}], "energy_above_that_mixture_meV_per_atom": 0}, "structure": {"cell": {"a": 4.161, "c": 12.492}, "sites": [["Sr", "1a", 0, 0, 0], ["La", "2g", 0, 0, 0.3351], ["B", "2h", 0.5, 0.5, 0.0676], ["B", "2h", 0.5, 0.5, 0.2668], ["B", "2h", 0.5, 0.5, 0.4002], ["B", "4o", 0.2003, 0.5, 0.5], ["B", "8t", 0.2014, 0.5, 0.1674]], "relaxed_in": "r²SCAN", "before_relaxation": {"source": "a guess, made by putting other elements into another crystal's structure, and relaxing or resizing it with learned potentials", "space_group": "P4/mmm", "cell": {"a": 4.181, "c": 12.541}, "sites": [["Sr", "1a", 0, 0, 0], ["La", "2g", 0, 0, 0.3307], ["B", "2h", 0.5, 0.5, 0.0682], ["B", "2h", 0.5, 0.5, 0.2663], ["B", "2h", 0.5, 0.5, 0.4009], ["B", "4o", 0.2023, 0.5, 0.5], ["B", "8t", 0.2028, 0.5, 0.1667]]}}, "notes_on_the_results": {"notes": ["The formation energy is relative to fcc Sr (ferromagnetic in r²SCAN, unlike the real metal; the moments lower that metal by about 8 meV per Sr atom), double hcp La and α-rhombohedral B.", "The relaxed crystal is itself among the listed phases, one built by analogy with a form of Ba₂SrB₁₈.", "No moments survive from a start with parallel spins."]}, "run_times": {"relaxation_and_ground_state": ["The learned potential PET-MAD, first guess at the structure, which DFT may not use (21 atoms): 12 s on 4 vCPUs (AMD EPYC).", "r²SCAN single point, 3 runs (21 atoms): from 9 s (144 k-points, light settings) to 13 s (144 k-points, spin-polarised, light settings) on 4 vCPUs (AMD EPYC), summing to 33 s.", "r²SCAN single point (21 atoms, 392 k-points): 7 s on 16 vCPUs (AMD EPYC).", "r²SCAN relaxation (21 atoms, 243 k-points, 6 steps): 9 s on 16 vCPUs (AMD EPYC).", "r²SCAN single point with band energies (21 atoms, 196 k-points, bands at 121 k-points): 8 s on 16 vCPUs (AMD EPYC).", "Together these used 9.4 vCPU-minutes."]}}